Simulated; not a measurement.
{"formula": "Ti3Nb3Sn2", "space_group": "R32", "property": "relaxed structure and formation energy", "method": {"name": "r²SCAN", "program": "dft", "known_error": "On alloys and other crystals with few anions or none in our tests, it missed measured formation enthalpies by 0.05 eV per atom and volumes by 1.5% on average. Its competing phases and elements may have used any of our builds. Put on one zero, their energies agreed within 0.13 meV per atom in nine of ten, but about one magnetic run in fifty ended in another state."}, "notes": ["A learned potential took the relaxation's first steps, and DFT finished it. No distortion of lower symmetry was looked for, except any that an order of spins or orbitals brings, so the crystal may be unstable against one.", "The values with spin–orbit coupling rest on a further run, with no atom moved and the spins started along c. All the others leave it out.", "The hull is built from a list of measured and predicted phases of these elements, in the same method. Most of those were relaxed by a learned potential and then loosely by DFT, which in a few left the potential's cell as it was.", "In our tests the cohesive energies of 22 transition metals missed by 0.4 eV per atom on average, and a compound carries its elements' errors in proportion.", "The states at the Fermi level are averaged over about 0.1 eV.", "The formation energy is relative to ω-Ti (lower in r²SCAN than its usual form), bcc Nb and grey Sn.", "Our list of phases has no other structure of this formula, so none was compared.", "The relaxed crystal is itself among the listed phases, one from the Materials Project.", "r²SCAN puts grey tin, the reference for Sn, about 0.1 eV per atom too far below white tin, the metal (against the real difference in Mehl et al., arXiv:2010.07168). So a metal's formation energy can be about 0.1 eV too high for each Sn atom, as our fit to measured intermetallics also finds, with a wide scatter. That changes its energy above the hull only where elemental Sn is a competing phase."], "caution": "Some of these results are doubtful; see the notes after them.", "values": {"formation_energy_eV_per_atom": -0.281, "energy_above_hull_meV_per_atom": 44, "cohesive_energy_eV_per_atom": 5.26, "band_gap_eV": 0.0, "states_at_fermi_level_per_eV_per_atom": 1.26, "unenhanced_sommerfeld_coefficient_mJ_per_K2_per_mol_of_atoms": 2.97, "density_g_per_cm3": 7.49, "volume_Å3_per_atom": 18.29, "magnetic_order": "ferromagnetic", "kind_of_order_is_decided_in_this_method": true, "net_moment_μB_per_formula_unit": 1.71, "formation_energy_with_spin_orbit_eV_per_atom": -0.282, "band_gap_with_spin_orbit_eV": 0.0, "states_at_fermi_level_with_spin_orbit_per_eV_per_atom": 1.26, "dimensions_of_bonding": 3, "is_polar": false, "nearest_neighbours_Å": {"Ti–Nb": 2.63, "Ti–Sn": 2.92}, "neighbours": {"Ti": "6 Nb (2 at 2.63, 2 at 3.16 and 2 at 3.29 Å), 4 Sn (2 at 2.92 and 2 at 2.95 Å) and 4 Ti (2 at 3.20 and 2 at 3.33 Å)", "Nb": "6 Ti (2 at 2.63, 2 at 3.16 and 2 at 3.29 Å, the nearest two 180° apart), 4 Sn at 2.96 Å and 4 Nb (2 at 3.13 and 2 at 3.26 Å)", "Sn": "6 Ti (3 at 2.92 and 3 at 2.95 Å) and 6 Nb at 2.96 Å [icosahedron]"}, "lowest_mixture_of_other_formulas": [{"formula": "Ti2NbSn", "space_group": "Cmcm", "share_of_atoms": 0.75, "formation_energy_eV_per_atom": -0.358, "structure_is_from": "OQMD"}, {"formula": "Nb3Sn", "space_group": "Pm-3n", "share_of_atoms": 0.25, "formation_energy_eV_per_atom": -0.226, "structure_is_from": "the Materials Project"}], "energy_above_that_mixture_meV_per_atom": 44}, "structure": {"cell": {"a": 7.444, "c": 9.146}, "sites": [["Ti", "9d", 0.7417, 0, 0], ["Nb", "9e", 0.2428, 0, 0.5], ["Sn", "6c", 0, 0, 0.2443]], "relaxed_in": "r²SCAN", "before_relaxation": {"source": "a calculated one from the Materials Project", "space_group": "R32", "cell": {"a": 7.47, "c": 9.141}, "sites": [["Ti", "9d", 0.7414, 0, 0], ["Nb", "9e", 0.2438, 0, 0.5], ["Sn", "6c", 0, 0, 0.2443]]}}, "notes_on_the_results": {"notes": ["DFT often gives a metal weak moments that the real one lacks, so this one's may not be real."]}, "run_times": {"relaxation_and_ground_state": ["The learned potential PET-MAD, first guess at the structure, which DFT may not use (8 atoms): 12 s on 4 vCPUs (AMD EPYC).", "r²SCAN single point, 4 runs (8 atoms): from 14 s (54 k-points, spin-polarised) to 28 s (500 k-points, spin-polarised, light settings) on 4 vCPUs (AMD EPYC), summing to 82 s.", "r²SCAN single point, 3 runs (spin-polarised): from 17 s (8 atoms, 686 k-points) to 39 s (16 atoms, 216 k-points, light settings) on 16 vCPUs (AMD EPYC), summing to 74 s.", "r²SCAN relaxation (8 atoms, 256 k-points, spin-polarised, 5 steps): 21 s on 16 vCPUs (AMD EPYC).", "r²SCAN single point, 5 runs (spin-polarised): from 19 s (8 atoms, 864 k-points) to 83 s (16 atoms, 432 k-points) on 16 vCPUs (AMD EPYC), summing to 3.8 min.", "r²SCAN relaxation (16 atoms, 432 k-points, spin-polarised, 5 steps): 2.7 min on 16 vCPUs (AMD EPYC).", "r²SCAN single point with band energies (8 atoms, 864 k-points, bands at 182 k-points, spin-polarised): 23 s on 16 vCPUs (AMD EPYC).", "r²SCAN single point with density of states (8 atoms, 128 k-points, 1,024-point k-mesh for the density of states, spin-polarised): 12 s on 16 vCPUs (AMD EPYC).", "r²SCAN+SOC single point with density of states (8 atoms, 128 k-points, 1,024-point k-mesh for the density of states): 42 s on 16 vCPUs (AMD EPYC).", "Together these used 2.6 vCPU-hours."]}}